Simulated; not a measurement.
{"material": "amorphous SiO₂/largely crystalline HfO₂ with an oxide layer of 75% Ge and 25% Pm", "family": "dipole layers between amorphous silica and largely crystalline hafnia", "design": {"dopant": "Ge", "codopant": "Pm", "share": 25}, "added_cations_1e14_per_cm2": {"Ge": 5.44, "Pm": 1.81}, "method": "Learned potentials made this structure. NEP89 quenched the two films, and PET-MAD relaxed them, and then, with every mass set to 25 u, melted the middle of the stack at 5000 K, held it at 3200 K for 4.5 ps, cooled it to 1400 K in 9 ps and then to 100 K, and relaxed it. r²SCAN in our DFT code at 500 eV (PAW, Γ point, dipole correction) then relaxed it for up to 12 steps, towards 0.12 eV/Å. Atoms tagged 0 stayed where the potentials put them, and those tagged 2 moved as one body. The undoped stacks' and crystalline oxides' values were calculated beforehand in our DFT code, with the same PAW files. A threshold shift is the vacuum step of a blank, which is the same stack with a layer of HfO₂, less this stack's. The learned potential is poor for open 4f shells, so it melted La in place of Pm, and only the DFT relaxation tells the two apart. There Pm is trivalent, with its 4f electrons held in the core, so their levels are left out of the gap.", "check_against_measurements": "This method missed its check: for six elements, differences between mean shifts were 0.32 V off, where 0.25 was allowed and predicting no change gives 0.44. That supports a large change's direction, and not its size. The other quantities are unchecked. No measured shift was compared for Ge. No measured shift was compared for Pm.", "limits": "There is no silicon channel, gate metal or fixed charge, and the layer was put at the interface by hand. The potentials have no explicit long-range electrostatics. PET-MAD's energies favour large dipoles more than r²SCAN's do, so it probably exaggerates differences between layers. The slab's free faces can set its gap. The melt's height is fixed by an assumed volume for each oxide, which the added thickness mostly repeats.", "note": "This is one small glass. Its step scatters from glass to glass by 0.6 to 1.2 V, depending on the layer, so only the mean of many is a prediction. A state's shares are as our DFT code divides it among the atoms, and another division would give other shares.", "caution": "Some of these results are doubtful; see the notes after them.", "zero_of_the_shifts": "The blank only adds HfO₂ to HfO₂, which should shift nothing, yet its vacuum step lies 0.26 ± 0.05 V from that of the stack with no layer, for an unknown cause. So the zero of these shifts is unsure by about that much, and those from the blank were mostly more negative than the measured ones. This layer's mean shift is negative from the blank and positive from the stack with no layer, so the calculation doesn't show which way it moves a threshold.", "threshold_shift_of_all_cells_V": {"mean": -0.128, "standard_error": 0.075, "cells": 126, "mean_from_the_stack_with_no_layer": 0.147}, "r2SCAN": {"vacuum_step_hafnia_less_silica_eV": -1.972, "slab_gap_eV": 4.01, "highest_filled_state_shares": {"O": 0.94, "Si": 0.02, "Hf": 0.0, "Pm": 0.04, "Ge": 0.0}, "lowest_empty_state_shares": {"O": 0.54, "Si": 0.01, "Hf": 0.32, "Pm": 0.01, "Ge": 0.12}, "threshold_shift_V": 0.696, "largest_force_left_eV_per_angstrom": 0.092, "dopants": {"Ge": {"effective_coordination_number": 3.96, "oxygen_bond_angstrom": 1.761, "share_of_its_oxygens_on_Si": 0.36, "share_of_its_oxygens_on_Hf": 0.59}, "Pm": {"effective_coordination_number": 3.51, "oxygen_bond_angstrom": 2.255, "share_of_its_oxygens_on_Si": 0.25, "share_of_its_oxygens_on_Hf": 0.75}}, "Si_O_Si_bridges": 42, "oxygens_on_one_Si": 12, "O_O_bonds": 0}, "structure_from_the_learned_potentials": {"cell_angstrom": [10.5, 10.5, 29.0], "elements": "O O O O O O Si O Si Si Si O O O O O Si Si Si O O O O O O Si Si Si O O O Si O O O O Si O O O O Si O O O O Si Si O O Si Si O O Si O O O O O Si Si Si Si O O O Si O O O Si O O Hf O O Hf Hf Hf O O O Hf O O O O Hf O O O Hf O O Hf O O O O Hf O Hf O O Hf O O O O O O Hf Hf Hf O Hf Hf O O O Hf Hf O Hf O O O Hf O Hf O O O O O O O O Hf Hf O O Hf Pm Ge O O O O O O O O O Ge Pm O Ge O O Ge O Ge O O Ge", "tags": "01000110010010111010110110011101111010000110111101110000110000011010101022221112112112212212212122211122122221112211111112221112121121212122221111111111111111111111111", "positions_angstrom": [[2.609, 7.785, 8.138], [6.368, 6.981, 12.183], [5.663, 5.964, 8.355], [4.306, 8.141, 6.19], [8.296, 1.01, 6.026], [5.787, 1.334, 18.111], [7.554, 3.645, 10.232], [8.242, 5.737, 7.35], [5.286, 4.387, 8.289], [0.115, 3.483, 13.661], [10.488, 8.053, 6.304], [6.395, 3.799, 7.279], [3.175, 3.132, 11.108], [2.153, 3.563, 5.57], [5.997, 3.745, 9.644], [1.081, 9.831, 9.34], [2.073, 4.32, 11.337], [8.825, 5.439, 5.863], [1.267, 8.26, 8.961], [3.838, 4.085, 7.627], [4.357, 1.209, 9.778], [2.784, 5.783, 11.509], [0.274, 1.742, 5.86], [6.94, 5.388, 14.144], [7.541, 0.22, 12.712], [6.728, 1.001, 6.356], [0.624, 3.317, 6.104], [5.858, 6.522, 13.686], [7.587, 6.991, 9.666], [7.633, 2.233, 11.004], [6.477, 1.127, 7.984], [5.575, 0.356, 9.108], [1.373, 4.015, 12.779], [6.622, 10.408, 10.263], [2.123, 0.658, 11.398], [6.797, 8.0, 7.374], [0.069, 3.463, 9.192], [1.538, 8.068, 5.786], [9.853, 0.628, 8.054], [2.889, 5.972, 6.114], [6.051, 10.086, 5.933], [2.072, 7.236, 11.778], [0.498, 2.0, 9.77], [4.785, 4.361, 5.21], [4.28, 0.811, 12.44], [0.949, 4.437, 10.167], [3.511, 1.533, 11.13], [10.453, 0.487, 9.53], [9.567, 6.902, 5.566], [8.939, 3.687, 9.304], [7.788, 0.628, 11.147], [7.618, 6.544, 11.226], [9.976, 4.324, 5.534], [4.895, 9.647, 8.254], [7.15, 6.618, 8.167], [6.222, 2.207, 5.373], [3.004, 8.511, 12.239], [0.978, 6.984, 12.971], [7.487, 4.775, 5.1], [0.604, 3.731, 7.658], [3.409, 4.463, 6.093], [5.507, 8.925, 6.936], [6.265, 3.812, 5.659], [7.866, 4.092, 14.22], [1.279, 7.54, 10.399], [0.049, 7.833, 7.955], [9.22, 4.224, 13.296], [2.859, 7.511, 6.554], [10.458, 1.895, 13.6], [9.984, 9.557, 5.955], [7.672, 4.918, 11.224], [9.77, 0.587, 6.447], [8.928, 3.535, 21.885], [1.935, 8.786, 21.892], [7.178, 10.2, 22.371], [3.678, 1.14, 23.9], [6.129, 0.625, 15.507], [7.198, 5.653, 18.601], [0.181, 0.225, 14.677], [5.43, 2.287, 23.473], [1.052, 4.229, 17.943], [0.177, 2.068, 19.387], [3.683, 8.831, 23.851], [2.042, 9.049, 19.77], [7.227, 9.596, 20.09], [1.931, 6.064, 22.083], [7.181, 6.391, 23.895], [8.942, 4.504, 18.282], [7.179, 4.95, 22.369], [1.93, 3.536, 21.888], [5.63, 9.171, 17.549], [5.433, 3.533, 21.886], [3.679, 10.199, 22.374], [7.396, 4.641, 20.299], [8.929, 8.784, 21.889], [1.86, 3.446, 19.699], [0.181, 6.39, 23.897], [5.428, 0.812, 22.085], [7.18, 1.141, 23.895], [5.534, 4.307, 18.525], [9.932, 3.331, 16.788], [3.558, 2.958, 15.949], [8.929, 2.288, 23.47], [3.681, 3.582, 23.845], [5.992, 6.363, 17.039], [1.932, 7.535, 23.475], [1.93, 0.814, 22.084], [0.179, 1.142, 23.898], [3.682, 6.389, 23.896], [0.105, 9.182, 15.997], [0.2, 10.014, 20.316], [3.292, 4.904, 20.083], [0.18, 10.201, 22.373], [3.68, 4.95, 22.369], [7.432, 0.494, 17.196], [0.414, 1.467, 16.644], [8.747, 3.058, 19.842], [4.165, 5.967, 18.597], [7.924, 8.573, 16.648], [0.167, 4.691, 20.298], [9.006, 7.327, 14.41], [5.431, 7.536, 23.471], [1.93, 2.287, 23.473], [0.179, 8.832, 23.848], [5.404, 2.653, 19.617], [3.001, 6.052, 17.12], [3.526, 7.788, 19.248], [8.93, 0.811, 22.083], [0.009, 5.944, 18.623], [5.428, 8.784, 21.886], [5.358, 8.86, 19.668], [7.201, 1.989, 20.236], [5.431, 6.062, 22.08], [5.913, 6.947, 19.534], [7.177, 8.833, 23.845], [8.666, 6.997, 19.065], [7.18, 3.584, 23.847], [8.499, 2.082, 17.819], [0.177, 3.583, 23.844], [0.18, 4.951, 22.37], [8.93, 7.536, 23.474], [8.931, 6.063, 22.083], [0.588, 7.665, 19.421], [9.101, 8.815, 19.797], [3.778, 1.076, 16.656], [0.234, 0.655, 18.243], [9.258, 0.162, 10.595], [10.284, 9.514, 13.16], [8.605, 0.679, 15.342], [2.251, 10.5, 14.356], [1.796, 10.342, 18.236], [5.988, 7.886, 14.67], [7.024, 2.755, 13.802], [10.111, 6.485, 16.754], [0.554, 3.903, 15.178], [2.852, 10.212, 12.737], [2.846, 4.927, 15.175], [8.984, 7.274, 11.689], [9.475, 7.896, 15.984], [3.414, 2.28, 19.278], [4.392, 5.949, 13.859], [6.258, 7.959, 16.38], [8.373, 3.88, 15.732], [7.264, 1.076, 14.213], [9.243, 10.161, 18.232], [3.802, 10.065, 20.277], [9.923, 7.824, 13.018]]}, "structure_after_r2SCAN": {"cell_angstrom": [10.5, 10.5, 29.0], "elements": "O O O O O O Si O Si Si Si O O O O O Si Si Si O O O O O O Si Si Si O O O Si O O O O Si O O O O Si O O O O Si Si O O Si Si O O Si O O O O O Si Si Si Si O O O Si O O O Si O O Hf O O Hf Hf Hf O O O Hf O O O O Hf O O O Hf O O Hf O O O O Hf O Hf O O Hf O O O O O O Hf Hf Hf O Hf Hf O O O Hf Hf O Hf O O O Hf O Hf O O O O O O O O Hf Hf O O Hf Pm Ge O O O O O O O O O Ge Pm O Ge O O Ge O Ge O O Ge", "tags": "01000110010010111010110110011101111010000110111101110000110000011010101022221112112112212212212122211122122221112211111112221112121121212122221111111111111111111111111", "positions_angstrom": [[2.609, 7.785, 8.138], [6.531, 6.825, 12.202], [5.663, 5.964, 8.355], [4.306, 8.141, 6.19], [8.296, 1.01, 6.026], [6.278, 0.978, 18.037], [7.579, 3.56, 10.195], [8.242, 5.737, 7.35], [5.286, 4.387, 8.289], [0.405, 3.332, 13.589], [10.488, 8.053, 6.304], [6.395, 3.799, 7.279], [3.269, 3.1, 10.978], [2.153, 3.563, 5.57], [6.02, 3.738, 9.636], [1.119, 9.83, 9.304], [2.196, 4.295, 11.231], [8.825, 5.439, 5.863], [1.275, 8.258, 8.946], [3.838, 4.085, 7.627], [4.419, 1.223, 9.692], [2.953, 5.738, 11.298], [0.274, 1.742, 5.86], [7.224, 5.191, 14.134], [7.655, 0.083, 12.661], [6.728, 1.001, 6.356], [0.624, 3.317, 6.104], [6.072, 6.256, 13.674], [7.62, 6.936, 9.667], [7.617, 2.148, 10.973], [6.477, 1.127, 7.984], [5.615, 0.325, 9.092], [1.617, 3.972, 12.719], [6.652, 10.325, 10.233], [2.269, 0.584, 11.348], [6.797, 8.0, 7.374], [0.094, 3.423, 9.186], [1.538, 8.068, 5.786], [9.853, 0.628, 8.054], [2.889, 5.972, 6.114], [6.051, 10.086, 5.933], [2.265, 7.179, 11.644], [0.552, 1.968, 9.767], [4.785, 4.361, 5.21], [4.46, 0.792, 12.31], [0.975, 4.401, 10.162], [3.608, 1.513, 11.054], [10.485, 0.47, 9.508], [9.567, 6.902, 5.566], [8.96, 3.583, 9.264], [7.824, 0.548, 11.104], [7.744, 6.423, 11.198], [9.976, 4.324, 5.534], [4.895, 9.647, 8.254], [7.15, 6.618, 8.167], [6.222, 2.207, 5.373], [3.271, 8.421, 12.022], [1.238, 6.901, 12.879], [7.487, 4.775, 5.1], [0.604, 3.731, 7.658], [3.409, 4.463, 6.093], [5.507, 8.925, 6.936], [6.265, 3.812, 5.659], [8.157, 3.902, 14.246], [1.318, 7.536, 10.378], [0.049, 7.833, 7.955], [9.476, 4.019, 13.272], [2.859, 7.511, 6.554], [10.798, 1.739, 13.54], [9.984, 9.557, 5.955], [7.791, 4.802, 11.202], [9.77, 0.587, 6.447], [9.487, 3.076, 21.75], [2.494, 8.327, 21.757], [7.737, 9.741, 22.235], [4.237, 0.681, 23.764], [6.47, 0.296, 15.498], [7.738, 5.248, 18.454], [0.522, 0.002, 14.525], [5.989, 1.828, 23.338], [1.547, 3.826, 17.788], [0.71, 1.655, 19.245], [4.242, 8.372, 23.715], [2.587, 8.653, 19.615], [7.772, 9.169, 19.969], [2.49, 5.605, 21.947], [7.74, 5.932, 23.76], [9.499, 4.119, 18.208], [7.738, 4.491, 22.234], [2.489, 3.077, 21.753], [6.076, 8.837, 17.494], [5.992, 3.074, 21.751], [4.238, 9.74, 22.239], [7.9, 4.194, 20.155], [9.488, 8.325, 21.754], [2.381, 3.04, 19.527], [0.74, 5.932, 23.762], [5.987, 0.354, 21.95], [7.739, 0.682, 23.76], [6.091, 3.909, 18.353], [10.348, 2.983, 16.673], [3.989, 2.552, 15.864], [9.488, 1.829, 23.335], [4.24, 3.123, 23.709], [6.516, 6.029, 16.944], [2.491, 7.076, 23.34], [2.489, 0.355, 21.949], [0.738, 0.683, 23.762], [4.241, 5.93, 23.76], [0.5, 8.943, 15.84], [0.759, 9.595, 20.186], [3.878, 4.437, 19.94], [0.739, 9.742, 22.238], [4.239, 4.491, 22.234], [7.893, 0.118, 17.111], [0.835, 1.132, 16.496], [9.25, 2.616, 19.718], [4.701, 5.55, 18.438], [8.348, 8.294, 16.549], [0.763, 4.31, 20.169], [9.348, 7.047, 14.343], [5.99, 7.077, 23.336], [2.489, 1.828, 23.338], [0.738, 8.373, 23.713], [5.922, 2.316, 19.516], [3.494, 5.588, 17.0], [4.058, 7.363, 19.1], [9.489, 0.352, 21.947], [0.552, 5.565, 18.481], [5.987, 8.326, 21.751], [5.895, 8.412, 19.571], [7.7, 1.571, 20.128], [5.99, 5.603, 21.945], [6.453, 6.515, 19.419], [7.736, 8.374, 23.71], [9.202, 6.581, 18.985], [7.739, 3.125, 23.712], [8.962, 1.714, 17.733], [0.736, 3.124, 23.709], [0.739, 4.492, 22.235], [9.49, 7.077, 23.338], [9.49, 5.604, 21.948], [1.134, 7.271, 19.297], [9.651, 8.408, 19.663], [4.335, 0.722, 16.736], [0.756, 0.269, 18.06], [9.298, 0.114, 10.56], [10.429, 9.343, 13.048], [8.94, 0.468, 15.251], [2.539, 10.256, 14.207], [2.332, 9.972, 18.063], [6.184, 7.616, 14.665], [7.291, 2.564, 13.884], [10.584, 6.245, 16.676], [0.917, 3.705, 15.098], [3.119, 10.097, 12.58], [3.225, 4.433, 15.122], [9.149, 7.1, 11.62], [9.917, 7.624, 15.876], [3.94, 1.867, 19.065], [4.636, 5.609, 13.823], [6.685, 7.644, 16.307], [8.741, 3.698, 15.74], [7.53, 0.874, 14.202], [9.761, 9.791, 18.123], [4.338, 9.64, 20.149], [10.141, 7.639, 12.907]]}, "notes_on_the_results": {"known_limit": "Where our DFT code holds a lanthanide's 4f shell in the core, it uses pslibrary's PAW files with an added f projector. That projector was set by agreement with VASP, so a repeat in VASP isn't wholly independent. "}, "run_times": ["melt and quench of 2 cells with the learned potential PET-MAD, 64 runs (167 atoms): 2,065 to 4,726 s each on 4 vCPUs (AMD EPYC, Intel Xeon).", "r²SCAN relaxation in our DFT code, 127 runs (167 atoms): 105 to 1,175 s each on 16 vCPUs (AMD EPYC, Intel Xeon).", "HSE06 single point in our DFT code, 4 runs (167 atoms): 451 to 855 s each on 16 vCPUs (AMD EPYC)."]}